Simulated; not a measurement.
{"formula": "Ca3PuHf2N6", "space_group": "C2/m", "property": "Bader charges", "method": {"name": "r²SCAN, with Bader's analysis of the density", "program": "our DFT code", "known_error": "In our tests on over 100 crystals, our DFT code's and VASP's mean charges of an element differed by 0.01 e in the median, and by about 0.3 e at most, in perchlorates, where our DFT code's match a calculation with all the electrons."}, "notes": ["Sites are numbered by element in the order of the structure's list, and are given only where an element's atoms differ by 0.05 e or more.", "A Bader charge is not an oxidation state: in a salt it's usually smaller, and in an alloy it also counts how the atoms share the space.", "Our own script averages the atoms' charges, and gives any maximum of the density on a bond between two like atoms of a non-metal or metalloid to those atoms.", "The values leave out spin–orbit coupling.", "The remaining notes are on the crystal's structure and ground state.", "A partly filled 5f shell has several states in r²SCAN, and a calculation can end in one that is up to 0.1 eV per atom above the lowest, with another gap and another ranking of the magnetic orders.", "r²SCAN puts the filled 5f levels of plutonium too high and the empty ones too low, so the real gap may be much wider than r²SCAN's.", "The ground state's two gaps alone don't show whether spin–orbit coupling has inverted the bands.", "With spin–orbit coupling a gap in r²SCAN is usually too narrow, unless the bands are inverted, so it needn't be nearer the real one than the gap without.", "r²SCAN can choose the wrong magnetic order, or give one to a crystal that really has none."], "caution": "The crystal's structure or ground state is in some doubt; see the notes after the results.", "values": {"mean_charges_e": {"Ca": 1.44, "Pu": 1.98, "Hf": 2.36, "N": -1.83}, "charges_of_unlike_sites_e": {"N1": -1.84, "N2": -1.91, "N3": -1.76}, "mean_basin_volumes_Å3": {"Ca": 11.8, "Pu": 16.2, "Hf": 11.0, "N": 15.1}}, "structure": {"cell": {"a": 14.832, "b": 3.345, "c": 6.832, "beta": 104.49}, "sites": [["Ca", "2a", 0, 0, 0], ["Ca", "4i", 0.3304, 0, 0.6684], ["Pu", "2c", 0, 0, 0.5], ["Hf", "4i", 0.3306, 0, 0.1613], ["N", "4i", 0.1636, 0, 0.614], ["N", "4i", 0.176, 0, 0.066], ["N", "4i", 0.4872, 0, 0.2581]], "relaxed_in": "r²SCAN", "starting_structure": "a calculated one from the Alexandria database"}, "ground_state": {"method": "r²SCAN", "program": "our DFT code", "energy_above_hull_meV_per_atom": 13, "magnetic_order": "ferromagnetic", "kind_of_order_is_decided_in_this_method": false}, "notes_on_the_results": {"notes": ["The remaining notes are on the crystal's structure and ground state.", "The ground state's moments on plutonium are the spins alone, without the orbital moments that spin–orbit coupling brings. The real moments on plutonium, and their order, may be quite different, or they may vanish.", "The magnetic order is undecided, since the lowest states are too close to rank with confidence.", "The gap depends on the order: in r²SCAN and on the same k-points, another state, with opposed spins and no net moment, has a gap that is 0.16 eV wider."]}, "run_times": {"this_property": ["Our DFT code, r²SCAN single point with Bader charges (12 atoms, 288 k-points, spin-polarised): 65 s on 16 vCPUs (Intel Xeon)."]}}